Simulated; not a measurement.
{"formula": "CdIn4P4S", "space_group": "R3m", "property": "large polarons", "method": {"name": "r²SCAN+rVV10, by Fröhlich's model and Feynman's solution of it, from the band masses, the Born charges and the vibrations at Γ, with the response to a field in r²SCAN", "program": "dft", "known_error": "In our tests on six simple semiconductors and halides, the electrons' coupling lay within 20% of the value that follows from measurements in five (listed by Devreese, arXiv:cond-mat/0004497) and was half of it in CuCl (whose measured phonon we took from memory), and holes, edges of d or f bands and compounds of Pb, Bi or Po weren't tested."}, "notes": ["Spin–orbit coupling is left out. Where an edge is made of the levels of In, other than s levels, it can change that carrier's mass severalfold, and the other values change with the mass.", "Masses are in electron masses, at the polar phonons' energy from each band edge, and α is the Fröhlich coupling. The model leaves out short-range forces, which can trap a carrier whatever its α."], "caution": "Some of these results are doubtful; see the notes after them.", "structure": {"cell": {"a": 4.156, "c": 51.002}, "sites": [["Cd", "3a", 0, 0, 0], ["In", "3a", 0, 0, 0.1988], ["In", "3a", 0, 0, 0.3988], ["In", "3a", 0, 0, 0.5985], ["In", "3a", 0, 0, 0.7988], ["P", "3a", 0, 0, 0.0491], ["P", "3a", 0, 0, 0.2492], ["P", "3a", 0, 0, 0.4491], ["P", "3a", 0, 0, 0.8491], ["S", "3a", 0, 0, 0.6475]], "relaxed_in": "r²SCAN+rVV10", "starting_structure": "a calculated one, made by putting other elements into a structure from the Materials Project or the Crystallography Open Database and relaxing it with the learned potential PET-OMat"}, "values": {"electron_frohlich_coupling": 0.166, "electron_polaron_binding_meV": 6.6, "electron_polaron_mass_m_e": 0.094, "hole_frohlich_coupling": 0.454, "hole_polaron_binding_meV": 18, "hole_polaron_mass_m_e": 0.75, "mean_longitudinal_polar_phonon_meV": 39}, "ground_state": {"method": "r²SCAN+rVV10", "program": "dft", "energy_above_hull_meV_per_atom": 9, "magnetic_order": "none"}, "notes_on_the_results": {"notes": ["ε∞ is 8.82 and ε₀ is 12.0, and 1/ε∞ − 1/ε₀, as a mean over directions, is 0.0300. The longitudinal polar modes that screen most lie between 27 and 43 meV.", "Electrons, at Γ: the conductivity mass is 0.092, and α uses ⟨√m⟩² = 0.088. Summed over the polar modes, α is 0.17, and with a mean phonon of 39 meV the length √(ħ/2mω) is 33.2 Å. The polaron is bound by 6.6 meV, and its mass is 0.094.", "Holes, at Γ: the conductivity mass is 0.68, and α uses ⟨√m⟩² = 0.65, over 2 bands. Summed over the polar modes, α is 0.45, and with a mean phonon of 39 meV the length √(ħ/2mω) is 12.2 Å. The polaron is bound by 18.0 meV, and its mass is 0.75. With the band's anisotropy, the coupling adds to the polaron's mass, to first order, as α = 0.60 would in a round band. By direction and band, the masses run from about 0.082 to 7.4 or more, so one mass stands for them only roughly.", "Each band within 0.12 eV of an edge is calculated out to 0.4 Å⁻¹ from it, and interpolated smoothly between the calculated directions. The conductivity mass is from the carriers' mean squared speed in those bands, by Boltzmann's weights. Their kT is set to two fifths of the phonons' energy, so that a parabolic band's current would be carried at that energy.", "For the coupling and the range of masses, a band is taken as a parabola in each direction, which understates α and the polaron's mass where it flattens further out. Where it doesn't reach the phonons' energy, the parabola is fitted where it comes nearest to that, and is rough. In the coupling, a split-off band counts by its Boltzmann factor at 300 K, or is left out if it's over 0.04 eV away and flat in some direction. A polaron's mass is the conductivity mass times the factor that Feynman's whole solution gives for the ellipsoid that best fits its band.", "With so narrow a calculated gap, ε∞ and a light band's mass can be far off, and the polarons' values with them.", "The remaining notes are on the crystal's structure and ground state.", "At its size, the gap in r²SCAN+rVV10 is typically 20 to 40% too narrow, by our tests, and can be under half the real one."]}, "run_times": {"this_property": ["r²SCAN+rVV10 finite-difference Γ-point phonons with their ground state (10 atoms, 121 k-points): 4.6 min on 16 vCPUs (AMD EPYC).", "r²SCAN DFPT permittivity and Born charges with their ground state (10 atoms, 121 k-points, 1,568-point k-mesh for the field's response in a reduced basis): 16 min on 16 vCPUs (Intel Xeon).", "r²SCAN+rVV10 single point with band energies (10 atoms, 121 k-points, bands at 56 k-points): 10 s on 16 vCPUs (AMD EPYC).", "r²SCAN+rVV10 single point with band energies (10 atoms, 121 k-points, bands at 169 k-points): 1.8 min on 4 vCPUs (Intel Xeon).", "Together these used 5.7 vCPU-hours."]}}